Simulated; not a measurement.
{"material": "amorphous Si₅₀La₂₅Zr₂₅ oxide", "nominal_atomic_percent": {"La": 8.7, "O": 65.22, "Si": 17.39, "Zr": 8.7}, "how_its_cells_were_made": "The learned potential PET-MAD-S 1.6 cooled 6 melts of about 100 atoms (starting temperature 3800 to 4100 K) at 83 to 91 K/ps, with its pressure corrected to DFT's, to 45% of their starting temperature, and then to 300 K in a few ps. VASP, in r²SCAN+rVV10 without spin, then relaxed each glass's atoms and volume at 0 K. Springs kept the hot anions from pairing. So fast a quench leaves more disorder than a real glass has, and the composition may really crystallise or unmix.", "cell": "Number 6 of 6. One cell's values scatter about the glass's.", "atoms_in_the_cell": {"La": 8, "O": 64, "Si": 17, "Zr": 9}, "structure": {"method": "A learned potential's quench, last relaxed in r²SCAN+rVV10 by our DFT code.", "cubic_cell_side_angstrom": 10.874, "positions_angstrom": {"La": [[8.49, 8.97, 9.97], [7.14, 2.2, 1.65], [4.0, 7.43, 0.34], [8.43, 3.96, 6.17], [10.33, 1.7, 3.85], [5.67, 2.44, 9.24], [4.06, 4.44, 3.04], [3.52, 10.63, 7.67]], "O": [[9.05, 10.69, 4.57], [9.8, 1.08, 7.0], [5.94, 6.68, 8.5], [5.8, 3.22, 5.76], [9.75, 4.66, 10.49], [2.71, 4.03, 7.51], [8.24, 7.91, 7.75], [4.86, 0.2, 9.45], [1.22, 1.04, 5.73], [0.83, 6.03, 7.26], [5.95, 5.23, 3.8], [2.92, 2.57, 9.74], [4.73, 2.63, 0.73], [7.76, 6.38, 10.77], [2.62, 0.94, 0.92], [1.21, 0.3, 8.27], [10.56, 7.62, 10.12], [3.43, 6.82, 2.66], [10.17, 9.49, 8.31], [0.31, 2.38, 0.18], [1.74, 5.6, 4.15], [5.47, 5.8, 1.1], [5.37, 8.26, 4.79], [7.17, 5.99, 6.29], [7.28, 7.37, 2.41], [0.18, 9.3, 5.82], [8.2, 5.3, 8.47], [2.38, 3.6, 1.35], [1.83, 8.81, 9.05], [3.51, 10.37, 5.41], [6.77, 0.51, 0.14], [1.07, 8.1, 3.25], [2.76, 7.92, 5.04], [1.63, 6.42, 0.41], [8.32, 8.3, 4.84], [1.3, 4.62, 9.63], [6.16, 8.82, 10.37], [4.33, 8.59, 7.27], [7.26, 3.72, 10.47], [4.24, 6.29, 6.34], [7.82, 2.45, 4.32], [7.88, 10.55, 7.88], [4.46, 9.93, 0.86], [6.68, 10.21, 2.84], [0.71, 2.69, 7.96], [2.09, 9.1, 0.95], [9.29, 1.03, 1.46], [3.29, 10.25, 3.02], [10.18, 3.74, 2.5], [7.91, 4.86, 1.93], [0.11, 10.52, 10.58], [4.22, 1.98, 7.33], [6.16, 0.55, 5.47], [5.03, 4.41, 7.79], [3.34, 3.74, 5.26], [0.73, 0.04, 3.15], [5.38, 1.84, 3.44], [9.21, 1.18, 9.66], [3.41, 6.39, 9.0], [10.35, 6.11, 1.94], [9.47, 8.89, 1.48], [10.69, 3.62, 5.5], [7.7, 2.38, 7.85], [8.82, 5.53, 4.22]], "Si": [[8.25, 4.93, 10.09], [4.57, 6.0, 7.94], [7.39, 6.57, 7.78], [10.21, 1.11, 0.11], [8.59, 1.08, 8.16], [0.54, 1.29, 7.15], [6.3, 2.01, 4.79], [2.98, 10.34, 1.45], [9.34, 5.11, 2.76], [3.14, 2.42, 0.52], [1.91, 3.43, 8.78], [4.18, 7.88, 5.88], [5.62, 10.31, 10.64], [0.6, 9.88, 9.12], [2.23, 7.08, 3.71], [7.01, 6.14, 1.37], [4.28, 3.41, 6.58]], "Zr": [[0.35, 7.93, 1.22], [1.23, 6.72, 9.11], [8.44, 9.43, 3.14], [1.42, 4.66, 5.92], [5.09, 10.42, 4.1], [9.18, 9.49, 6.36], [1.62, 9.96, 4.57], [6.93, 6.75, 4.41], [0.48, 4.42, 0.74]]}}, "density": {"method": "The volume that VASP's r²SCAN+rVV10 gave after the learned potential's quench.", "known_error": "It was 4% from the measured density (root mean square) in 45 oxide glasses and dense films.", "g_per_cm3": 4.43}, "thermal_conductivity": {"method": "Calculated by the harmonic theory of Allen and Feldman, in r²SCAN+rVV10 without spin, by our plane-wave PAW DFT code. That relaxed the cell's atoms again at its volume, to 0.003 eV/Å, and found its force constants by perturbation theory, at 500 eV and Γ. They were interpolated to 4×4×4 wavevectors, with the long-ranged forces of the Born charges. A mode's diffusivity sums its couplings to the others by the heat flux, and we gave that sum's delta function a Gaussian's standard deviation of 1.3 meV, which is four spacings of the lower half of the modes. The modes have Bose–Einstein statistics, and the structure is frozen at every temperature. Anharmonicity, the long free paths of sound waves, any electrons' heat and a film's interfaces are left out.", "known_error": "It usually reads low, and it failed its check on films. For about 55 bulk oxide glasses at room temperature, it gave a median 0.8 of the measured value, and 0.65 to 1.1 for eight in ten. About a quarter of those were measured as diffusivities, which we multiplied by our own heat capacities. For 19 oxide and nitride films the median was 0.8 too, but that range was 0.5 to 1.6, and it predicted the changes between one laboratory's films no better than assuming none. In–Zn and In–Ga–Zn oxides read 0.45 to 0.75, and no oxide of Hf or Zr could be checked. Other temperatures are nearly unchecked, and the cold values can be much lower still, as Si₃N₄'s was at 100 K.", "at_300_k_w_per_m_k": 0.731, "along_x_y_and_z_at_300_k_w_per_m_k": [0.736, 0.722, 0.736], "by_temperature_w_per_m_k": {"100 K": 0.383, "150 K": 0.519, "200 K": 0.613, "250 K": 0.681, "300 K": 0.731, "400 K": 0.798, "500 K": 0.839, "600 K": 0.865}}, "dielectric_response": {"method": "Perturbation theory in r²SCAN+rVV10 by our DFT code, on a shifted 2×2×2 mesh, with the ions' part from the harmonic modes at Γ. One soft mode can dominate that part in a cell.", "known_error": "These weren't themselves checked against measurements. In 356 oxide cells both constants were a median 2% above those of a method in VASP, whose static constant erred by about 25% against measured oxides. That one was 1.6 to 1.8 times too high for five of nine films with much La or Zr, and only 0.4 to 0.6 of the four highest measured constants, those of Nb₂O₅, SrTa₂O₆, LaLuO₃ and a bismuth borate.", "electronic_dielectric_constant": 3.44, "static_dielectric_constant": 14.2, "mean_born_charges_e": {"La": 4.16, "O": -2.11, "Si": 3.41, "Zr": 4.88}}, "run_times": ["r²SCAN+rVV10 relaxation, perturbation theory with a field and Allen–Feldman sums in our DFT code (98 atoms): 453 s on 16 vCPUs (AMD EPYC)."]}